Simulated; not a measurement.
{"film": "amorphous GeSe₂", "guest": "Rh", "charge": "+1", "method": "Plane-wave PAW DFT in our DFT code, at Γ, in fixed periodic cells with one added atom of the guest. Many starts were proposed by a learned potential, and r²SCAN found every structure here, with a cutoff of 330 eV, coarse grids and a held total spin. Energies are single points at those structures, with a free spin and the program's search for lower electronic states, in r²SCAN, r²SCAN+rVV10 and PBEsol at 570 eV, and in HSE06 and DD-PBE0 at 510 eV. (The cutoffs are smooth, and the program's warnings quote their upper ends, 10% higher.) Another method may prefer another site, spin or path than r²SCAN's. DD-PBE0 is PBE0 with 1/ε∞ of exact exchange, here 0.18. A full shell with a wide gap was tested for a magnetic state only in r²SCAN. There is no spin–orbit coupling, and no thermal or zero-point term. A cell's highest filled and lowest empty Kohn–Sham levels are given where they lie at the guest, shifted for its images, which can put them outside the gap.", "cells": "The film is modelled by 6 periodic cells, with no surface, which were chosen from 10 for a low energy and a wide gap. First a learned NEP potential quenched them from the melt at a median rate of about 0.5 K/ps under 0.3 GPa, and the learned PET-MAD-S 1.6 annealed those. r²SCAN, in an earlier build of our DFT code, then aged each by keeping whichever of over 100 local disturbances lowered it, and r²SCAN+rVV10 relaxed it to zero stress. This record uses 3 of them. ", "check_against_measurements": "This film and charge haven't been checked. In the method's main check, which it missed, singly charged ions' barriers in SiO₂ and As₂Se₃ were about a quarter too low. Six looser comparisons were from 56% too low to 31% too high, and four disputed or doubtful measurements were missed by factors of 2 to 9.", "known_errors": "Cells' barriers scatter by a median 21% of their mean. A missed chain leaves a barrier too high, and a missed site too low. Searched twice as hard from another seed, 11 barriers under 2.8 eV moved by a mean of 7% (37% at worst). Higher ones are usually too high: 11 moved by a mean of 12% (39% at worst), mostly downwards. The RPA, at r²SCAN's structures, differed from 113 full shells' barriers by a mean of 4%, and VASP's r²SCAN from 14 barriers by 1%. In cells four times as large, 9 barriers at charge +1 moved by a mean of 1.4%, and 3 other saddles weren't found again. Real films have rarer and deeper traps, and other defects, than a few small cells do.", "film_alone": {"atoms_in_a_cell": {"Ge": 34, "Se": 68}, "density_g_per_cm3": 4.15, "r²SCAN_permittivity_at_Γ_as_a_median_of_three_cells": {"static": 7.86, "optical": 5.7}, "flaws_summed_over_these_cells": {"Ge with 2 bonds": 5, "Ge with 3 bonds": 3, "Se with 3 bonds": 4, "Se with 1 bonds": 1}}, "definitions": "A cell's barrier is the highest top on the lowest chain of hops found that takes the guest from its lowest site to a site at least 10 Å away, and counts from the lowest site. The search, in r²SCAN, pulled the guest from the low sites in many directions, ran elastic bands between some of them, converged the saddles that mattered, and relaxed to both sides of each. The other methods were run only at the first site and r²SCAN's one or two highest tops, so they can miss their own highest. It's that atom's own barrier, with no field and no other defect. The charge is the whole cell's, and the barrier has no correction for its images. The film's strain energy is that of its atoms as they stand, with the guest taken away, over the untouched film. Its lasting change compares the last site with the first, each emptied and relaxed. Two of the film's atoms count as bonded up to 0.33 Å over their covalent radii's sum, unless both are Si, Ge, B or P and they share two or more N, O or C neighbours. A bond is listed as broken or made only if their distance also changes by over 0.5 Å, and a metal's contacts with metals, Si or Ge aren't listed.", "this_charge's_mean_energy_over_the_stablest_at_mid-gap_eV": {"r²SCAN": 0.06, "HSE06": 0.0}, "methods_spread_percent_of_r²SCAN's": 10, "methods_agree_on_the_cells'_order": true, "rates": {"about": "log₁₀ of the rate a second of such a move, from each method's mean barrier, with an assumed prefactor of 10¹³ a second, no field, and the film and the charge unchanged. An error of 0.2 eV is 1.5 powers of ten at 400 °C.", "100 °C": {"r²SCAN": -24.1, "r²SCAN+rVV10": -23.9, "PBEsol": -22.9, "HSE06": -26.6, "DD-PBE0": -25.6, "r²SCAN's_slowest_and_fastest_cells": [-27.8, -20.8]}, "400 °C": {"r²SCAN": -7.6, "r²SCAN+rVV10": -7.4, "PBEsol": -6.9, "HSE06": -8.9, "DD-PBE0": -8.4, "r²SCAN's_slowest_and_fastest_cells": [-9.6, -5.7]}}, "by_cell": {"cell 1": {"search": "15 paths that a learned potential proposed, 281 pulls (82 of them drawing together atoms of the film that had lost a bond) and 14 bands met 255 sites and 58 converged saddles, in 20,084 force calls, of which the last 7,576 gained little or nothing.", "r²SCAN": {"lowest_site": {"film's_bonds_changed": {"broken": {"Ge–Se": 1}, "made": {"Ge–Se": 1}}, "neighbours_Å": "Ge 2.36, Ge 2.36, Se 2.41, Se 2.49, Se 2.60", "guest's_Bader_charge_e": -0.05, "cell's_moment_μB": 0, "film's_strain_energy_eV": 1.52, "atoms_within_3.6_Å_of_the_guest_xyz": "Ge -0.36 0.32 2.31; Ge -2.33 -0.30 -0.22; Se 0.15 -2.40 0.14; Se -0.08 2.48 -0.24; Se 1.16 0.04 -2.32; Se -2.27 -1.41 -2.36"}, "highest_top": {"distance_from_the_lowest_site_Å": 9.0, "film's_bonds_changed_since_then": {"broken": {"Ge–Se": 2}, "made": {"Ge–Se": 2}}, "neighbours_Å": "Ge 2.32, Se 2.46, Se 2.60, Se 2.65, Se 2.69, Ge 2.78", "guest's_Bader_charge_e": 0.14, "cell's_moment_μB": 0.0, "guest's_Hirshfeld_moment_μB": 0.22, "lowest_empty_level": {"share_on_the_guest": 0.28}, "film's_strain_energy_eV": 2.09, "atoms_within_3.6_Å_of_the_guest_xyz": "Ge 0.45 0.35 2.25; Se -2.28 -0.83 0.44; Se 1.34 2.12 0.69; Se -0.61 0.26 -2.57; Se 0.33 -2.66 -0.24; Ge -1.48 -1.80 -1.52; Se -2.39 2.31 0.07; Se 2.97 0.11 -1.71"}, "hops": [{"top_eV": 2.79, "neighbours_at_the_top_Å": "Ge 2.30, Ge 2.31, Se 2.52, Se 2.55, Se 2.63, Ge 2.76", "next_site_eV": 1.41, "neighbours_there_Å": "Ge 2.38, Se 2.46, Se 2.49, Se 2.49, Se 2.66, Se 2.76", "guest_moves_Å": 4.5, "film's_largest_move_Å": 1.8, "lesser_sites_passed": 10}, {"top_eV": 2.45, "neighbours_at_the_top_Å": "Ge 2.37, Se 2.41, Se 2.48, Se 2.66, Se 2.77, Se 3.14", "next_site_eV": 1.8, "neighbours_there_Å": "Ge 2.44, Se 2.48, Se 2.49, Se 2.56, Se 2.66, Se 2.71", "guest_moves_Å": 1.7, "film's_largest_move_Å": 1.9, "lesser_sites_passed": 5}, {"top_eV": 2.56, "neighbours_at_the_top_Å": "Se 2.43, Se 2.50, Se 2.51, Se 2.61, Se 2.79, Ge 3.04", "next_site_eV": 1.83, "neighbours_there_Å": "Se 2.44, Se 2.44, Se 2.44, Se 2.46", "guest_moves_Å": 1.0, "film's_largest_move_Å": 2.0, "lesser_sites_passed": 1}, {"top_eV": 2.85, "neighbours_at_the_top_Å": "Ge 2.33, Se 2.50, Se 2.53, Se 2.54, Se 2.63", "next_site_eV": 2.14, "neighbours_there_Å": "Ge 2.35, Se 2.44, Se 2.44, Se 2.66, Se 2.69, Se 2.86", "guest_moves_Å": 2.7, "film's_largest_move_Å": 0.9, "lesser_sites_passed": 1}, {"top_eV": 2.86, "neighbours_at_the_top_Å": "Se 2.48, Ge 2.48, Ge 2.52, Se 2.56, Se 2.59, Se 2.72", "next_site_eV": 2.42, "neighbours_there_Å": "Ge 2.35, Se 2.44, Se 2.53, Se 2.59, Se 2.63, Se 2.70, Ge 2.87", "guest_moves_Å": 0.6, "film's_largest_move_Å": 1.2}, {"top_eV": 3.02, "neighbours_at_the_top_Å": "Ge 2.32, Se 2.46, Se 2.60, Se 2.65, Se 2.69, Ge 2.78", "next_site_eV": 2.47, "neighbours_there_Å": "Ge 2.35, Se 2.40, Se 2.41, Se 2.52, Se 2.67", "guest_moves_Å": 3.1, "film's_largest_move_Å": 1.2, "lesser_sites_passed": 3}], "film's_bonds_changed_at_the_end": {"broken": {"Ge–Se": 2}, "made": {"Ge–Se": 2}}, "lasting_change_in_the_film_eV": -0.44}}, "cell 2": {"search": "7 paths that a learned potential proposed, 395 pulls (143 of them drawing together atoms of the film that had lost a bond) and 19 bands met 342 sites and 49 converged saddles, in 29,161 force calls, of which the last 4,300 gained little or nothing.", "r²SCAN": {"lowest_site": {"film's_bonds_changed": {"broken": {"Ge–Se": 5}, "made": {"Ge–Se": 4}}, "neighbours_Å": "Ge 2.37, Ge 2.43, Se 2.43, Se 2.46, Se 2.56, Se 2.57", "guest's_Bader_charge_e": 0.03, "cell's_moment_μB": 0, "highest_filled_level": {"share_on_the_guest": 0.09}, "lowest_empty_level": {"share_on_the_guest": 0.07}, "film's_strain_energy_eV": 2.87, "atoms_within_3.6_Å_of_the_guest_xyz": "Ge -1.11 -2.09 0.04; Ge -0.44 0.22 2.38; Se 2.30 -0.59 0.53; Se -1.77 1.52 -0.75; Se 0.52 -0.62 -2.42; Se 0.39 2.50 -0.44; Ge 2.64 -1.29 -1.79"}, "highest_top": {"distance_from_the_lowest_site_Å": 3.9, "film's_bonds_changed_since_then": {"broken": {"Ge–Se": 5, "Se–Se": 1}, "made": {"Ge–Ge": 1, "Ge–Se": 4}}, "neighbours_Å": "Se 2.41, Se 2.42, Se 2.54, Se 2.55, Ge 2.65, Se 2.75", "guest's_Bader_charge_e": 0.2, "cell's_moment_μB": 0, "lowest_empty_level": {"share_on_the_guest": 0.23}, "film's_strain_energy_eV": 2.79, "atoms_within_3.6_Å_of_the_guest_xyz": "Se -0.46 1.74 1.60; Se 1.55 -1.76 0.61; Se -0.93 -1.16 2.06; Se 1.41 0.26 -2.11; Ge -0.97 -0.25 -2.46; Se -1.87 1.61 -1.21"}, "hops": [{"top_eV": 2.0, "top_is": "the highest point of a pull or a band, as no saddle converged", "neighbours_at_the_top_Å": "Ge 2.33, Ge 2.42, Ge 2.47, Se 2.55, Se 2.61, Se 2.62", "next_site_eV": 0.16, "neighbours_there_Å": "Ge 2.35, Ge 2.36, Se 2.42, Se 2.46, Se 2.52", "guest_moves_Å": 0.2, "film's_largest_move_Å": 1.8, "lesser_sites_passed": 1}, {"top_eV": 2.39, "top_is": "the highest point of a pull or a band, as no saddle converged", "neighbours_at_the_top_Å": "Se 2.36, Ge 2.38, Se 2.44, Se 2.49, Se 2.57", "next_site_eV": 1.22, "neighbours_there_Å": "Ge 2.32, Se 2.35, Se 2.41, Se 2.42", "guest_moves_Å": 1.5, "film's_largest_move_Å": 1.8}, {"top_eV": 2.29, "neighbours_at_the_top_Å": "Ge 2.42, Se 2.42, Se 2.46, Se 2.52, Se 2.66", "next_site_eV": 0.49, "neighbours_there_Å": "Ge 2.38, Se 2.40, Se 2.45, Se 2.45, Se 2.57", "guest_moves_Å": 2.2, "film's_largest_move_Å": 1.4, "lesser_sites_passed": 2}, {"top_eV": 2.72, "neighbours_at_the_top_Å": "Se 2.41, Se 2.42, Se 2.54, Se 2.55, Ge 2.65, Se 2.75", "next_site_eV": 1.2, "neighbours_there_Å": "Ge 2.38, Se 2.42, Se 2.46, Se 2.49, Se 2.61", "guest_moves_Å": 2.7, "film's_largest_move_Å": 2.3, "lesser_sites_passed": 2}, {"top_eV": 2.69, "neighbours_at_the_top_Å": "Ge 2.29, Se 2.43, Se 2.49, Se 2.61, Se 2.81, Se 2.85", "next_site_eV": 0.95, "neighbours_there_Å": "Se 2.45, Se 2.47, Se 2.48, Se 2.51, Se 2.56, Se 2.83", "guest_moves_Å": 6.4, "film's_largest_move_Å": 3.6, "lesser_sites_passed": 11}, {"top_eV": 2.36, "neighbours_at_the_top_Å": "Se 2.41, Se 2.42, Se 2.42, Se 2.68, Se 2.72", "next_site_eV": 2.08, "neighbours_there_Å": "Ge 2.31, Se 2.35, Se 2.38, Se 2.63, Se 3.10", "guest_moves_Å": 3.2, "film's_largest_move_Å": 1.1, "lesser_sites_passed": 4}], "film's_bonds_changed_at_the_end": {"broken": {"Ge–Se": 8, "Se–Se": 1}, "made": {"Ge–Ge": 1, "Ge–Se": 6, "Se–Se": 2}}, "lasting_change_in_the_film_eV": -0.95}}, "cell 3": {"search": "26 paths that a learned potential proposed, 387 pulls (105 of them drawing together atoms of the film that had lost a bond) and 18 bands met 356 sites and 89 converged saddles, in 30,863 force calls, of which the last 3,654 gained little or nothing. It had gone on from a lower site that was found after it first ended.", "r²SCAN": {"lowest_site": {"film's_bonds_changed": {"broken": {"Ge–Se": 2, "Se–Se": 1}, "made": {"Ge–Se": 1, "Se–Se": 1}}, "neighbours_Å": "Se 2.48, Se 2.50, Se 2.51, Se 2.52, Se 2.55, Se 2.55", "guest's_Bader_charge_e": 0.36, "cell's_moment_μB": 0, "highest_filled_level": {"share_on_the_guest": 0.12}, "film's_strain_energy_eV": 2.77, "atoms_within_3.6_Å_of_the_guest_xyz": "Se -1.61 1.10 1.53; Se 0.65 2.13 -1.15; Se -1.93 -0.32 -1.57; Se -0.73 -2.15 1.08; Se 1.41 -1.46 -1.53; Se 1.69 0.69 1.77; Ge -0.18 -0.57 -3.06; Ge 2.82 1.97 0.05; Ge -0.16 -3.38 -1.13"}, "highest_top": {"distance_from_the_lowest_site_Å": 7.9, "film's_bonds_changed_since_then": {"broken": {"Ge–Se": 1, "Se–Se": 1}, "made": {"Ge–Se": 2, "Se–Se": 1}}, "neighbours_Å": "Se 2.40, Se 2.42, Se 2.50, Se 2.67, Ge 2.79", "guest's_Bader_charge_e": 0.15, "cell's_moment_μB": 0, "highest_filled_level": {"share_on_the_guest": 0.43}, "lowest_empty_level": {"share_on_the_guest": 0.22}, "film's_strain_energy_eV": 1.06, "atoms_within_3.6_Å_of_the_guest_xyz": "Se 0.01 1.48 1.89; Se -1.93 1.16 -0.88; Se 1.23 -1.99 0.90; Se 2.01 0.80 -1.56; Ge 1.28 2.48 0.02; Ge -2.31 2.06 1.36"}, "hops": [{"top_eV": 1.32, "neighbours_at_the_top_Å": "Se 2.40, Se 2.45, Se 2.45, Se 2.50, Se 2.52", "next_site_eV": 0.32, "neighbours_there_Å": "Se 2.48, Se 2.49, Se 2.51, Se 2.52, Se 2.53, Se 2.56, Ge 2.94", "guest_moves_Å": 0.3, "film's_largest_move_Å": 1.9}, {"top_eV": 2.45, "top_is": "the highest point of a pull or a band, as no saddle converged", "neighbours_at_the_top_Å": "Se 2.36, Se 2.38, Se 2.39, Se 2.43", "next_site_eV": 0.05, "neighbours_there_Å": "Se 2.46, Se 2.49, Se 2.51, Se 2.54, Se 2.55, Se 2.63", "guest_moves_Å": 0.5, "film's_largest_move_Å": 3.1, "lesser_sites_passed": 2}, {"top_eV": 1.88, "neighbours_at_the_top_Å": "Se 2.35, Se 2.49, Se 2.53, Ge 2.54, Se 2.58, Ge 3.02", "next_site_eV": 0.53, "neighbours_there_Å": "Se 2.43, Se 2.48, Se 2.54, Ge 2.55, Se 2.60, Se 2.64, Ge 2.84", "guest_moves_Å": 1.2, "film's_largest_move_Å": 1.8, "lesser_sites_passed": 2}, {"top_eV": 1.87, "neighbours_at_the_top_Å": "Ge 2.24, Se 2.47, Se 2.50, Se 2.55, Se 2.59, Se 2.60", "next_site_eV": 0.68, "neighbours_there_Å": "Ge 2.37, Se 2.49, Se 2.50, Se 2.50, Se 2.52, Se 2.79", "guest_moves_Å": 5.9, "film's_largest_move_Å": 1.5, "lesser_sites_passed": 9}, {"top_eV": 2.04, "neighbours_at_the_top_Å": "Ge 2.27, Se 2.38, Se 2.43, Se 2.50, Se 3.14", "next_site_eV": 1.01, "neighbours_there_Å": "Ge 2.28, Se 2.42, Se 2.48, Se 2.55, Se 2.58", "guest_moves_Å": 3.7, "film's_largest_move_Å": 1.5, "lesser_sites_passed": 2}, {"top_eV": 2.5, "neighbours_at_the_top_Å": "Se 2.40, Se 2.42, Se 2.50, Se 2.67, Ge 2.79", "next_site_eV": 1.45, "neighbours_there_Å": "Se 2.41, Se 2.43, Se 2.50, Ge 2.54, Se 2.63", "guest_moves_Å": 4.7, "film's_largest_move_Å": 1.6, "lesser_sites_passed": 6}], "film's_bonds_changed_at_the_end": {"broken": {"Ge–Se": 1, "Se–Se": 1}, "made": {"Ge–Se": 2, "Se–Se": 1}}, "lasting_change_in_the_film_eV": -0.35}}}, "doubts": ["Some of these results are doubtful; see the notes after them."], "notes_on_the_results": {"doubts": ["At the highest top in cell 1, the state in HSE06 has opposite spins on different atoms, but the structure was found without spin.", "At the lowest site in cell 1, the guest binds to or undoes a flaw of the cell's own (Ge with 2 bonds, Se with 3 bonds), which may hold some of the charge, and may be rarer in a real film.", "At the lowest site in cell 2, the guest binds to or undoes a flaw of the cell's own (Ge with 2 bonds, Ge with 3 bonds, Se with 3 bonds), which may hold some of the charge, and may be rarer in a real film.", "At the highest top in cell 3, the program questions the state or energy in DD-PBE0 (started_without_orbitals).", "At the lowest site in cell 3, the guest binds to or undoes a flaw of the cell's own (Se with 1 bonds, Se with 3 bonds), which may hold some of the charge, and may be rarer in a real film."]}, "run_times": ["further relaxations at one charge, in r²SCAN at the searches' cutoff, in our DFT code, 3 runs (103 atoms): 4,094 to 6,494 s each on 16 vCPUs (AMD EPYC 9755, Intel Xeon).", "a stretch of the search for hops, in r²SCAN at the searches' cutoff, in our DFT code, 4 runs (103 atoms): 1,498 to 8,121 s each on 16 vCPUs (AMD EPYC, Intel Xeon).", "searches for saddles and their ends with a learned potential, and not DFT, 8 runs (103 atoms): 587 to 793 s each on one shared H100.", "saddles from proposed paths, in r²SCAN at the searches' cutoff, in our DFT code, 3 runs (103 atoms): 7,818 to 19,660 s each on 16 vCPUs (AMD EPYC, Intel Xeon).", "a stretch of the search for hops, in r²SCAN at the searches' cutoff, in our DFT code, 5 runs (103 atoms): 444 to 3,262 s each on one H100.", "bands that could complete a lower chain, in r²SCAN at the searches' cutoff, in our DFT code, 2 runs (103 atoms): 71 to 72 s each on one H100.", "single points in r²SCAN, with the search for lower states, in our DFT code, 13 runs (102 to 103 atoms): 96 to 4,712 s each on 8 vCPUs (AMD EPYC, AMD EPYC 9755, Intel Xeon).", "single points in r²SCAN, then r²SCAN+rVV10, then PBEsol, with the search for lower states, in our DFT code, 9 runs (103 atoms): 339 to 2,821 s each on 8 vCPUs (AMD EPYC, AMD EPYC 9755, Intel Xeon).", "single points in HSE06, then DD-PBE0, with the search for lower states, in our DFT code, 9 runs (103 atoms): 54 to 161 s each on one H100.", "relaxations of the film with the guest taken out, in r²SCAN at the searches' cutoff, in our DFT code, 4 runs (102 atoms): 340 to 1,263 s each on 4 vCPUs (AMD EPYC, AMD EPYC 9755, Intel Xeon).", "saddles from proposed paths, in r²SCAN at the searches' cutoff, in our DFT code (103 atoms): 627 s on one H100."]}